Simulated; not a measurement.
{"formula": "MnSn2", "space_group": "I4/mcm", "property": "lattice thermal conductivity", "of": {"temperature_K": 600}, "method": {"name": "the phonons' Boltzmann equation with three-phonon, four-phonon and isotope scattering but none by electrons or spins, and wave-like tunnelling between branches, on forces from r²SCAN", "program": "The DFT code, phono3py 4.13 and FourPhonon 1.3, with our own scripts for the force constants", "known_error": "In our tests near 300 K, some in PBEsol, crystals that were too anharmonic for this method or had imaginary modes came out at 0.3 to 4 times the measured value."}, "notes": ["The supercells' electrons are smeared by 0.2 eV, which weakens any anomaly that comes from the Fermi surface.", "Wavevectors q are in the reciprocal axes of the conventional cell.", "The values leave out spin–orbit coupling.", "The remaining notes are on the crystal's structure and ground state.", "r²SCAN puts grey tin, the reference for Sn, about 0.1 eV per atom too far below white tin, the metal (against the real difference in Mehl et al., arXiv:2010.07168). So a metal's formation energy can be about 0.1 eV too high for each Sn atom, as our fit to measured intermetallics also finds, with a wide scatter. That changes its energy above the hull only where elemental Sn is a competing phase.", "r²SCAN can give a metal moments that are too large, or that the real one lacks, and can choose the wrong order.", "r²SCAN's large moments on Mn made several metals' volumes over 5% too large in our tests."], "caution": "Some of these results are doubtful; see the notes after them.", "values": {"conductivity_W_per_m_K": null}, "structure": {"cell": {"a": 6.734, "c": 5.577}, "sites": [["Mn", "4a", 0, 0, 0.25], ["Sn", "8h", 0.1656, 0.6656, 0]], "relaxed_in": "r²SCAN", "starting_structure": "a measured one from the Crystallography Open Database"}, "ground_state": {"method": "r²SCAN", "program": "dft", "energy_above_hull_meV_per_atom": 49, "magnetic_order": "antiferromagnetic"}, "notes_on_the_results": {"notes": ["The conductivity isn't settled, since in displacements as large as thermal motion's at 600 K the cubic forces are 32.9% of the harmonic ones, and we trust force constants of the lattice at rest only up to 30%. Its phonons' widths are on average 6.2% of their frequencies. The fitted force constants give no imaginary phonon.", "The solution itself came to 1.15 W/(m K), as a mean over directions. That and the figures below may be far off, and count as no values. In our tests, crystals that were too anharmonic mostly came out at 0.4 to 0.9 times their measured conductivities, but CuI at 4 times. The force constants were fitted to the forces in 28 randomly displaced supercells, without the long-range forces of Born charges, which need a gap.", "By direction, the solution came to 1.08 W/(m K) in the plane of a and b, and 1.30 along c.", "The forces are those of the antiferromagnetic state that was calculated, at 0 K. Its spins then have less symmetry than the crystal, so the fit averages the force constants over their domains, and misses the harmonic forces by 8.0%. Heat that the spins carry is left out, and so is their scattering of phonons. That scattering would lower the lattice's part, above all where the spins are disordered. In r²SCAN the crystal has no gap, or one of under 0.1 eV. Heat that electrons carry, which is most of a good metal's, is left out, and so is their scattering of phonons. In our test, InAs, InSb and black phosphorus, whose calculated gaps are under 0.1 eV, came within 13% of their measured conductivities. Cu, TiC and θ-TaN came within 15% of the lattice's part in published calculations that have that scattering, but W was 4 times as high. Al was about 2 to 3.5 times as high as published even without it. TiN, HfN, TaC and NbC, which were checked for their high values, were 4 to 9 times as high as published lattice parts.", "The heat capacity is 1.95 MJ/(m³ K). In displacements as large as classical thermal motion's, the cubic forces are 33% of the harmonic ones. The strongest bonds set that figure, which says little of a loosely held atom. Over all the modes, most of which carry little heat, the phonons' widths are on average 6.2% of their frequencies. Four-phonon collisions make 20% of the scattering of those that carry the heat.", "Half of the heat is carried by phonons below 40 cm⁻¹, and nine tenths below 106, in a spectrum that reaches 219. Half is carried by free paths of over 13 nm, in modes that hold 0.84% of the heat capacity. Half is carried by phonons that are faster than 1.9 km/s, and half by those that live longer than 5.4 ps. These medians follow whichever modes still carry the heat, so more scattering can raise them.", "By frequency, in steps of 20 cm⁻¹ from zero, the shares of the heat are 20, 29, 21, 11, 7, 2, 1 and 3%, with 5% above 160. By branch, counted from the lowest at each wavevector, the first 6 carry 24, 22, 30, 4, 3 and 3%, and the other 12 together 15%.", "These are the 8 modes with the largest shares of the heat on this mesh of 2,106 wavevectors, each with its number of equivalent wavevectors, its frequency, speed and lifetime, and their joint share: branch 3 at q = (1/9, 0, 0), ×4, 21 cm⁻¹, 3.7 km/s, 27 ps, 4.4%; branch 1 at q = (1/9, 0, 1/13), ×8, 16 cm⁻¹, 2.1 km/s, 42 ps, 3.6%; branch 3 at q = (1/9, 0, 1/13), ×8, 26 cm⁻¹, 3.5 km/s, 14 ps, 3.5%; branch 3 at q = (0, 0, 1/13), ×2, 17 cm⁻¹, 3.6 km/s, 54 ps, 3.2%; branch 2 at q = (1/9, 1/9, 0), ×4, 18 cm⁻¹, 2.2 km/s, 48 ps, 2.3%; branch 1 at q = (1/9, 0, 0), ×4, 12 cm⁻¹, 2.1 km/s, 41 ps, 2.2%; branch 1 at q = (1/9, 1/9, 1/13), ×8, 20 cm⁻¹, 2.1 km/s, 25 ps, 1.9%; branch 2 at q = (1/9, 0, 1/13), ×8, 16 cm⁻¹, 2.3 km/s, 15 ps, 1.6%. The modes nearest Γ also stand for the longer waves that the mesh misses, so their shares, and those of the lowest frequencies, depend on the mesh. The four-phonon rates are sampled at random, so the lifetime and share of a mode that is scattered mostly that way can be far off.", "It would be 29% higher without four-phonon scattering, the same with one isotope of each element, and 1% lower by relaxation times, which treat every collision as resisting the flow. Tunnelling between modes gives 12% of it, or 0.13 W/(m K), which is left out of the shares of the heat above. Tunnelling isn't calculated again for any figure in grains, with one isotope or without four-phonon scattering. Our own correction for the longest sound waves, which phono3py's mesh samples poorly, gives 10% of the conductivity. In grains of 100 nm, whose walls scatter every phonon, it is 0.95 W/(m K), or 83% as much.", "At 600 K its phonons are strongly damped. Heat then also shifts their frequencies, which is left out, and can change the value by a third or more.", "A separate calculation of its harmonic spectrum, by frozen waves, found no imaginary mode at its own wavevectors.", "The remaining notes are on the crystal's structure and ground state.", "Its volume ends 6% larger than in the measured structure from which it began, which is beyond the usual error.", "In its magnetic order, a distortion shifts atoms by up to 0.03 Å, which is averaged out in the structure that is given."]}, "run_times": {"this_property": ["Drawing of randomly displaced supercells: 1 s on 4 vCPUs (Intel Xeon).", "r²SCAN single point, 16 runs (spin-polarised): from 9.5 min (120 atoms, 2×2×2 k-mesh) to 58 min (120 atoms, 16 k-points) on 32 vCPUs (AMD EPYC), summing to 6.8 h.", "r²SCAN single point, 16 runs (spin-polarised): from 11 min (72 atoms, 18 k-points) to 75 min (120 atoms, 8 k-points) on 16 vCPUs, summing to 11 h.", "phono3py and FourPhonon, phonon Boltzmann transport with three-phonon scattering and randomly sampled four-phonon processes, after a fit of force constants to given forces (6 atoms, 2,106 three-phonon q-points): 2.0 min on 16 vCPUs (Intel Xeon).", "Together these used 395 vCPU-hours."]}}